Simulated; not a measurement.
{"formula": "Ba4TeSeS2", "space_group": "P2/m", "property": "band gap under pressure", "method": {"name": "r²SCAN+rVV10, from cells of slightly less and more volume with the shape and atoms relaxed, at 0 K", "program": "dft", "known_error": "In our tests of r²SCAN on nine mostly stiff crystals without moments, the gap's dE/d ln V was on average 1.0 eV from the measured one and its dE/dP 7 meV per GPa, though a soft crystal's error per GPa can be many times that."}, "notes": ["The slopes leave out spin–orbit coupling, which can change them.", "The remaining notes are on the crystal's structure and ground state.", "The gap in r²SCAN+rVV10 is typically 20 to 30% too narrow, by our tests.", "With spin–orbit coupling a gap in r²SCAN+rVV10 is usually too narrow, so it needn't be nearer the real one than the gap without."], "values": {"gap_slope_with_pressure_meV_per_GPa": -51.3, "gap_slope_with_log_volume_eV": 2.09, "least_direct_gap_slope_with_log_volume_eV": 2.1, "hydrostatic_bulk_modulus_GPa": 40.7}, "structure": {"cell": {"a": 8.081, "b": 4.663, "c": 8.099, "beta": 109.42}, "sites": [["Ba", "2m", 0.2521, 0, 0.7372], ["Ba", "2n", 0.2626, 0.5, 0.2683], ["Te", "1a", 0, 0, 0], ["Se", "1e", 0.5, 0.5, 0], ["S", "1f", 0, 0.5, 0.5], ["S", "1g", 0.5, 0, 0.5]], "relaxed_in": "r²SCAN+rVV10", "starting_structure": "a calculated one from the Alexandria database"}, "ground_state": {"method": "r²SCAN+rVV10", "program": "dft", "energy_above_hull_meV_per_atom": 29, "band_gap_eV": 2.04, "band_gap_with_spin_orbit_eV": 1.89, "magnetic_order": "none"}, "notes_on_the_results": {"notes": ["With 2% less and more volume (steps of 0.02 in ln V), and the shape and atoms relaxed, the pressure changes by +0.85 and −0.78 GPa, which is a bulk modulus of 40.7 GPa. Each 1% of volume changes a by 0.33%, b by 0.33% and c by 0.33%, and the angles too.", "The r²SCAN+rVV10 gap changes by −43 meV when squeezed and by +41 meV when stretched, so dE/d ln V is 2.09 eV and dE/dP is −51.3 meV per GPa.", "The gap stays direct, so the least direct gap has nearly the same slope."]}, "run_times": {"this_property": ["r²SCAN+rVV10 relaxation in a fixed cell, 7 runs (8 atoms, 128 k-points): from 8 s (1 step) to 14 s (3 steps) on 16 vCPUs (AMD EPYC), summing to 75 s.", "r²SCAN+rVV10 single point with band energies, 2 runs (8 atoms, 32 k-points): 17 s (bands at 46 k-points) and 19 s (bands at 54 k-points) on 4 vCPUs (AMD EPYC).", "r²SCAN+rVV10 single point with band energies (8 atoms, 32 k-points, bands at 56 k-points): 7 s on 16 vCPUs (AMD EPYC).", "Together these used 24 vCPU-minutes."]}}